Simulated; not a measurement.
{"formula": "SnSbTe2", "space_group": "P4/mmm", "property": "Mössbauer parameters", "of": {"nucleus": "119Sn"}, "method": {"name": "r²SCAN+rVV10", "program": "dft", "known_error": "In our tests its isomer shifts missed 27 measured ones by 0.12 mm/s on average, and its splittings were typically a quarter off, and too large for tin(II)."}, "notes": ["The parameters are for atoms at rest. Velocities are for the γ ray of 23.87 keV. The splitting has the sign of eQVzz, for the excited level's tabulated quadrupole moment Q of −132 mb (Stone, IAEA, INDC(NDS)-0833, 2021).", "The isomer shift is against CaSnO₃ or SnO₂, from the density at the nucleus by a straight line that is fitted to the measured shifts of 27 sites. How well it ranks similar crystals hasn't been tested.", "Spin–orbit coupling is left out, which can move the gradients at and beside Sn, Sb and Te. In our tests it moved some heavy elements' by next to nothing, and Bi's in Bi₂Se₃ by over half."], "values": {"sites": {"Sn": {"isomer_shift_mm_per_s": 3.4, "quadrupole_splitting_mm_per_s": -0.03, "Vzz_1e21_V_per_m2": 0.41, "asymmetry": 0, "Vzz_axis": "along c (towards a neighbouring Te)"}}}, "structure": {"cell": {"a": 4.45, "c": 6.296}, "sites": [["Sn", "1a", 0, 0, 0], ["Sb", "1d", 0.5, 0.5, 0.5], ["Te", "1b", 0, 0, 0.5], ["Te", "1c", 0.5, 0.5, 0]], "relaxed_in": "r²SCAN+rVV10", "starting_structure": "a calculated one from the Alexandria database"}, "ground_state": {"method": "r²SCAN+rVV10", "program": "dft", "energy_above_hull_meV_per_atom": 94, "magnetic_order": "none"}, "notes_on_the_results": {"notes": ["By Löwdin's projections, Sn's valence shell holds 1.86 s and 2.03 p electrons, of which the p orbital along the axis of Vzz holds 0.67 electrons, and the two across it 0.68 each on average. These counts move charge from anions to cations, so they compare only between sites with like neighbours, and to about 0.03 electron. In our tests an imbalance of under 0.2 electron followed the gradient poorly. In a few test crystals an s electron was worth about +3.6 mm/s of shift, and a p electron −0.4."]}, "run_times": {"this_property": ["r²SCAN+rVV10 single point with electric field gradients, 2 runs (4 atoms): 12 s (2,916 k-points) and 29 s (7,776 k-points) on 16 vCPUs (Intel Xeon).", "r²SCAN+rVV10 single point (4 atoms, 1,694 k-points): 41 s on 4 vCPUs (Intel Xeon).", "Together these used 14 vCPU-minutes."]}}